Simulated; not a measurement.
{"formula": "GeO2", "space_group": "I-42d", "property": "lattice thermal conductivity", "of": {"temperature_K": 600}, "method": {"name": "the phonons' Boltzmann equation with three-phonon, four-phonon and isotope scattering, and wave-like tunnelling between branches, on forces from r²SCAN", "program": "The DFT code, phono3py 4.13 and FourPhonon 1.3, with our own scripts for the force constants", "known_error": "In our test of r²SCAN near 300 K on 7 crystals with such strongly damped phonons, it was typically a factor of 1.4 from the measured value, and mostly too low."}, "notes": ["The conductivity is a mean over directions, for the perfect lattice as it is at 0 K, whether or not that survives to this temperature.", "The force constants were fitted to the forces in 156 randomly displaced supercells, with Born charges found by perturbation theory with r²SCAN.", "The strongest bonds set the cubic forces' share, which says little of a loosely held atom.", "The carriers' medians are weighted by the heat that each mode carries, and that of the free path needn't be the product of the other two. These medians follow whichever modes still carry the heat, so more scattering can raise them.", "Branches are counted from the lowest at each wavevector.", "The phonons' mesh has 1,694 wavevectors, and a listed mode's share of the heat is that of all its equivalent wavevectors together. The modes nearest Γ also stand for the longer waves that the mesh misses, so their shares, and those of the lowest frequencies, depend on the mesh. The four-phonon rates are sampled at random, so the lifetime and share of a mode that is scattered mostly that way can be far off.", "Tunnelling between branches is in the conductivity, and is left out of the shares of the heat and of the medians.", "Wavevectors q are in the reciprocal axes of the conventional cell.", "The remaining notes are on the crystal's structure and ground state.", "The gap in r²SCAN is typically 20 to 30% too narrow, by our tests."], "caution": "Some of these results are doubtful; see the notes after them.", "values": {"conductivity_W_per_m_K": 3.9, "conductivity_by_axis_W_per_m_K": {"a": 4.4, "b": 4.4, "c": 3.0}, "isotopically_pure_conductivity_W_per_m_K": 4.0, "conductivity_in_100_nm_grains_W_per_m_K": 3.4, "conductivity_by_axis_within_one_100_nm_grain_W_per_m_K": {"a": 3.8, "b": 3.8, "c": 2.6}, "frequency_below_which_heat_is_carried_in_100_nm_grains_cm-1": {"50%": 78, "90%": 218}, "percent_of_heat_by_the_lowest_three_branches_in_100_nm_grains": 81, "lattice_thermal_diffusivity_mm2_per_s": 1.7, "isochoric_heat_capacity_MJ_per_m3_K": 2.3, "heat_carriers": {"median_free_path_nm": 7.5, "median_speed_km_per_s": 2.9, "median_lifetime_ps": 2.7, "percent_of_heat_capacity_that_carries_half_the_heat": 4.5}, "frequency_below_which_heat_is_carried_cm-1": {"50%": 72, "90%": 207}, "percent_of_heat_by_frequency_cm-1": {"0 to 50": 30, "50 to 100": 37, "100 to 150": 15, "150 to 200": 7, "200 to 250": 5, "250 to 300": 3, "over 300": 2}, "percent_of_heat_by_branch": {"1": 19, "2": 31, "3": 33, "4": 3, "5": 3, "6": 4, "7 to 18": 6}, "modes_that_carry_the_most_heat": [{"branch": 3, "at": "q = (1/11, 0, 0)", "equivalent_wavevectors": 4, "frequency_cm-1": 26, "speed_km_per_s": 4.2, "lifetime_ps": 32, "percent_of_heat": 2.9}, {"branch": 3, "at": "q = (0, 0, 1/7)", "equivalent_wavevectors": 2, "frequency_cm-1": 25, "speed_km_per_s": 3.9, "lifetime_ps": 36, "percent_of_heat": 1.5}, {"branch": 3, "at": "q = (1/11, 0, 1/7)", "equivalent_wavevectors": 8, "frequency_cm-1": 37, "speed_km_per_s": 4.2, "lifetime_ps": 9.4, "percent_of_heat": 1.5}, {"branch": 2, "at": "q = (1/11, 0, 0)", "equivalent_wavevectors": 4, "frequency_cm-1": 15, "speed_km_per_s": 2.4, "lifetime_ps": 47, "percent_of_heat": 1.3}, {"branch": 3, "at": "q = (1/11, 1/11, 0)", "equivalent_wavevectors": 4, "frequency_cm-1": 27, "speed_km_per_s": 3.3, "lifetime_ps": 27, "percent_of_heat": 1.3}, {"branch": 3, "at": "q = (2/11, 1/11, 0)", "equivalent_wavevectors": 8, "frequency_cm-1": 51, "speed_km_per_s": 4.1, "lifetime_ps": 10, "percent_of_heat": 1.2}, {"branch": 2, "at": "q = (1/11, 0, 1/7)", "equivalent_wavevectors": 8, "frequency_cm-1": 21, "speed_km_per_s": 2.5, "lifetime_ps": 21, "percent_of_heat": 1.2}, {"branch": 2, "at": "q = (1/11, 1/11, 1/7)", "equivalent_wavevectors": 8, "frequency_cm-1": 30, "speed_km_per_s": 2.9, "lifetime_ps": 16, "percent_of_heat": 1.1}], "heat_capacity_weighted_anharmonic_linewidth_percent_of_frequency": 4.3, "that_linewidth_without_four_phonon_scattering_percent": 2.3, "cubic_forces_at_classical_thermal_displacements_percent_of_harmonic": 21, "four_phonon_percent_of_heat_carrying_phonons_scattering": 55, "tunnelling_percent_of_conductivity": 9}, "structure": {"cell": {"a": 5.053, "c": 7.52}, "sites": [["Ge", "4a", 0, 0, 0], ["O", "8d", 0.1487, 0.25, 0.125]], "relaxed_in": "r²SCAN", "starting_structure": "a calculated one from the Open Quantum Materials Database"}, "ground_state": {"method": "r²SCAN", "program": "dft", "energy_above_hull_meV_per_atom": 73, "magnetic_order": "none"}, "notes_on_the_results": {"notes": ["The conductivity would be 136% higher without four-phonon scattering, and 1% higher in the relaxation-time approximation. The rise without four-phonon scattering is more than those collisions' share suggests, partly since it rests on modes with little other scattering, which are sampled coarsely.", "Our own correction for the longest sound waves, which phono3py's mesh samples poorly, gives 6% of the conductivity.", "The grains' walls are taken to scatter every phonon. The conductivity in grains includes 0.37 W/(m K) of tunnelling, which was calculated again with the walls' scattering added to the modes' widths. The values by axis within one grain include tunnelling.", "Tunnelling isn't calculated again for the mean values without four-phonon scattering and with one isotope of each element, but is held at 0.36 W/(m K).", "By the fitted force constants, the lowest optical mode at Γ is 151 cm⁻¹, with 94% of its kinetic energy on O; and the lowest mode of the waves that double the cell, at q = (1/2, 0, 1/2), is 43 cm⁻¹, with 68% of its kinetic energy on Ge and 32% on O. A mode can be low because its atoms are heavy, so these shares needn't show which atom is held most loosely.", "At 600 K its phonons are strongly damped. Heat then also shifts their frequencies, which is left out, and can change the value by a third or more.", "A separate calculation of its harmonic spectrum, by frozen waves, found no imaginary mode at its own wavevectors.", "The remaining notes are on the crystal's structure and ground state.", "The crystal lies 73 meV per atom above another structure of this formula, one from the Materials Project in space group P4_2/mnm."]}, "run_times": {"this_property": ["Drawing of randomly displaced supercells: 1 s on 4 vCPUs (AMD EPYC).", "r²SCAN single point, 160 runs: from 6 s (18 atoms, 12 k-points) to 20 s (30 atoms, 16 k-points) on 4 vCPUs (AMD EPYC), summing to 25 min.", "r²SCAN DFPT permittivity and Born charges with their ground state (6 atoms, 5×5×5 k-mesh, further k-points of its own for the field's response): 11 s on 4 vCPUs (AMD EPYC).", "phono3py and FourPhonon, phonon Boltzmann transport with three-phonon scattering and randomly sampled four-phonon processes, after a fit of force constants to given forces (6 atoms, 1,694 three-phonon q-points): 3.4 min on 16 vCPUs (AMD EPYC).", "Together these used 2.6 vCPU-hours."]}}